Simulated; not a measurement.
{"formula": "BiMg2O2(PO4)", "space_group": "Pnma", "property": "relaxed structure and formation energy", "method": {"name": "r²SCAN", "program": "dft", "known_error": "On oxides and halides in our tests, it missed measured formation enthalpies by 0.07 eV per atom and volumes by 1% on average. Its competing phases and elements may have used any of our builds. Put on one zero, their energies agreed within 0.13 meV per atom in nine of ten, but about one magnetic run in fifty ended in another state."}, "notes": ["A learned potential took the relaxation's first steps, and DFT finished it. No distortion of lower symmetry was looked for, except any that an order of spins or orbitals brings, so the crystal may be unstable against one.", "The values with spin–orbit coupling rest on a further run, with no atom moved. All the others leave it out. In our tests on four compounds of Pb, formation energies lay 0.12 eV per atom below measured enthalpies on average without the coupling, and 0.03 below with it.", "The hull is built from a list of measured and predicted phases of these elements, in the same method. Most of those were relaxed by a learned potential and then loosely by DFT, which in a few left the potential's cell as it was.", "Without spin–orbit coupling, which lowers free atoms of Tl, Pb, Bi and Po, the cohesive energy is too high.", "A label such as Mg1 counts that element's sites, in the structure's order.", "With spin–orbit coupling a gap in r²SCAN is usually too narrow, so it needn't be nearer the real one than the gap without."], "caution": "Some of these results are doubtful; see the notes after them.", "values": {"formation_energy_eV_per_atom": -2.496, "energy_above_hull_meV_per_atom": 0, "cohesive_energy_eV_per_atom": 5.11, "band_gap_eV": 4.32, "gap_is_direct": true, "least_direct_gap_eV": 4.32, "density_g_per_cm3": 5.2, "volume_Å3_per_atom": 12.28, "magnetic_order": "none", "formation_energy_with_spin_orbit_eV_per_atom": -2.453, "band_gap_with_spin_orbit_eV": 3.87, "least_direct_gap_with_spin_orbit_eV": 3.88, "dimensions_of_bonding": 3, "is_polar": false, "nearest_neighbours_Å": {"P–O": 1.52, "Mg–O": 1.96, "Bi–O": 2.19}, "neighbours": {"Bi": "5 O (2 at 2.19, 2 at 2.23 and 1 at 2.99 Å) [2 more O at 3.14 Å]", "Mg1 and Mg2": "5 O at 1.96 to 2.08 Å [MgO₅ square pyramid]", "P": "4 O (1 at 1.52, 1 at 1.53 and 2 at 1.56 Å)", "O1": "1 P at 1.53 Å, 1 Mg at 1.96 Å and 1 Bi at 2.99 Å", "O2": "1 P at 1.52 Å and 1 Mg at 1.97 Å", "O3": "2 Mg at 2.03 Å and 2 Bi at 2.19 and 2.23 Å", "O4": "1 P at 1.56 Å and 2 Mg at 2.07 and 2.08 Å"}, "shortest_distances_of_other_pairs_Å": {"Mg–Mg": 3.06, "Bi–Mg": 3.31, "Bi–Bi": 3.51}, "lowest_mixture_of_other_formulas": [{"formula": "BiMgO(PO4)", "space_group": "P2_1/c", "share_of_atoms": 0.8, "formation_energy_eV_per_atom": -2.369, "structure_is_by_analogy": true}, {"formula": "MgO", "space_group": "Fm-3m", "share_of_atoms": 0.2, "formation_energy_eV_per_atom": -2.973, "structure_is_from": "the Materials Project"}], "energy_above_that_mixture_meV_per_atom": -6}, "measured": ["Measured: volume 12.25 Å³/atom (diffraction)."], "structure": {"cell": {"a": 11.901, "b": 5.286, "c": 7.808}, "sites": [["Bi", "4c", 0.0971, 0.25, 0.0088], ["Mg", "4c", 0.4011, 0.25, 0.1906], ["Mg", "4c", 0.4058, 0.25, 0.7984], ["P", "4c", 0.1983, 0.25, 0.4823], ["O", "4c", 0.2551, 0.25, 0.3068], ["O", "4c", 0.284, 0.25, 0.6274], ["O", "8d", 0.0045, 0.5019, 0.8281], ["O", "8d", 0.1245, 0.0077, 0.4946]], "relaxed_in": "r²SCAN", "before_relaxation": {"source": "a calculated one from the Materials Project", "space_group": "Pnma", "cell": {"a": 11.857, "b": 5.283, "c": 7.806}, "sites": [["Bi", "4c", 0.0981, 0.25, 0.0107], ["Mg", "4c", 0.4004, 0.25, 0.1893], ["Mg", "4c", 0.4067, 0.25, 0.7962], ["P", "4c", 0.1982, 0.25, 0.4782], ["O", "4c", 0.2516, 0.25, 0.3001], ["O", "4c", 0.2875, 0.25, 0.6185], ["O", "8d", 0.0058, 0.5023, 0.8273], ["O", "8d", 0.125, 0.0078, 0.4933]]}}, "notes_on_the_results": {"notes": ["Through its 5 O, Bi shares edges with 2 Bi and 2 Mg, and corners with 5 Mg and 1 P. Through its 5 O, Mg1 shares edges with 1 Bi and 1 Mg, and corners with 3 Bi, 2 Mg (Mg–O–Mg 119°) and 3 P. Through its 5 O, Mg2 shares edges with 1 Bi and 1 Mg, and corners with 2 Bi, 2 Mg (Mg–O–Mg 119°) and 3 P. Through its 4 O, P shares corners with 1 Bi and 6 Mg.", "The formation energy is relative to rhombohedral Bi, hcp Mg, black P (measured enthalpies usually start from red P or else from white P, which lies higher) and O₂ molecules.", "Another structure of this formula, one from the Materials Project in space group Cmcm, lies 1 meV per atom above the crystal, which counts as a tie, and has nearly the same volume.", "The relaxed crystal is itself among the listed phases, one from the Materials Project, and the Materials Project or the COD lists a sample in its space group.", "No moments survive from a start with parallel spins.", "The band gap is direct, at a point near k = (0, 0, 0.47). The valence bands are as high at a point near k = (0, 0.13, 0.5), to within 0.01 eV. Here k is in the reciprocal axes of the conventional cell.", "Its band edges weren't searched for again with spin–orbit coupling, so its gap with that may be too wide.", "Without spin–orbit coupling, a wide gap in r²SCAN of an oxide of Bi is typically within about 10% of the measured edge of absorption."]}, "run_times": {"relaxation_and_ground_state": ["The learned potential PET-MAD, first guess at the structure, which DFT may not use (40 atoms): 16 s on 4 vCPUs (AMD EPYC).", "r²SCAN single point, 2 runs (40 atoms): 13 s (96 k-points) and 15 s (24 k-points, spin-polarised) on 16 vCPUs (AMD EPYC).", "r²SCAN single point (40 atoms, 12 k-points): 16 s on 4 vCPUs (AMD EPYC).", "r²SCAN relaxation (40 atoms, 24 k-points, 5 steps): 12 s on 16 vCPUs (AMD EPYC).", "r²SCAN single point with band energies, 5 runs (40 atoms, 24 k-points): from 11 s (bands at 7 k-points) to 29 s (bands at 57 k-points) on 16 vCPUs (AMD EPYC), summing to 78 s.", "r²SCAN+SOC single point with band energies (40 atoms, 12 k-points, bands at 14 k-points): 36 s on 16 vCPUs (AMD EPYC).", "Together these used 43 vCPU-minutes."]}}